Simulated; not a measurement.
{"formula": "Hf6PtAl2", "space_group": "P-62m", "property": "shifts of the vibrations at Γ with pressure", "method": {"name": "harmonic modes at Γ, from force constants by perturbation theory in r²SCAN, in cells with 2% less and more volume, with the shape and atoms relaxed", "program": "The DFT code, with our own scripts for the modes and their slopes", "known_error": "In our only test on a metal, Sb, the slope was nearly twice the measured one, while in 14 insulators without moments, half of 62 measured slopes, all under 10 cm⁻¹ per GPa, were met within 0.4."}, "notes": ["A Grüneisen parameter is −d ln ν/d ln V, and a slope is that times the frequency over the bulk modulus, both at zero pressure and 0 K.", "In our tests, two codes' Grüneisen parameters differed by up to 0.15 for lines above 170 cm⁻¹, and mostly by up to 0.4 for those from 90 to 150, and none under 90 was compared. For a line near 90 cm⁻¹ that pressure softens fast, they were −5.9 and −4.4.", "In our tests on 20 non-magnetic metals in r²SCAN, 1.5 times the k-points along each axis changed the highest line's Grüneisen parameter by 3% or less in 18, and by 10 and 14% in the other two.", "The k-points can move a metal's low modes far: in our tests a denser mesh raised one by half in one metal, and made a large imaginary one real in another.", "The values leave out spin–orbit coupling."], "caution": "Some of these results are doubtful; see the notes after them.", "values": {"highest_mode_slope_cm-1_per_GPa": 4.0, "highest_mode_gruneisen_parameter": 1.62, "least_gruneisen_parameter_of_modes_from_50_cm-1": 0.4, "modes": [{"frequency_cm-1": 85, "symmetry": "E′", "allowed_in": "Raman and infrared", "gruneisen_parameter": 0.9, "slope_cm-1_per_GPa": 0.6, "kinetic_energy_and_motion": "Hf 56%, Pt 42%"}, {"frequency_cm-1": 99, "symmetry": "A2′", "allowed_in": "neither Raman nor infrared", "gruneisen_parameter": 1.3, "slope_cm-1_per_GPa": 1.0, "kinetic_energy_and_motion": "Hf 100%"}, {"frequency_cm-1": 102, "symmetry": "A2″", "allowed_in": "infrared", "gruneisen_parameter": 0.4, "slope_cm-1_per_GPa": 0.3, "kinetic_energy_and_motion": "Hf 69%, Pt 23%"}, {"frequency_cm-1": 103, "symmetry": "E′", "allowed_in": "Raman and infrared", "gruneisen_parameter": 1.3, "slope_cm-1_per_GPa": 1.1, "kinetic_energy_and_motion": "Hf 96%"}, {"frequency_cm-1": 104, "symmetry": "A1′", "allowed_in": "Raman", "gruneisen_parameter": 1.2, "slope_cm-1_per_GPa": 1.0, "kinetic_energy_and_motion": "Hf 100%"}, {"frequency_cm-1": 105, "symmetry": "E″", "allowed_in": "Raman", "gruneisen_parameter": 0.9, "slope_cm-1_per_GPa": 0.8, "kinetic_energy_and_motion": "Hf 100%"}, {"frequency_cm-1": 115, "symmetry": "E″", "allowed_in": "Raman", "gruneisen_parameter": 1.1, "slope_cm-1_per_GPa": 0.9, "kinetic_energy_and_motion": "Hf 100%"}, {"frequency_cm-1": 126, "symmetry": "A2′", "allowed_in": "neither Raman nor infrared", "gruneisen_parameter": 1.9, "slope_cm-1_per_GPa": 1.9, "kinetic_energy_and_motion": "Hf 100%"}, {"frequency_cm-1": 136, "symmetry": "E′", "allowed_in": "Raman and infrared", "gruneisen_parameter": 1.9, "slope_cm-1_per_GPa": 2.0, "kinetic_energy_and_motion": "Hf 99%"}, {"frequency_cm-1": 146, "symmetry": "A2″", "allowed_in": "infrared", "gruneisen_parameter": 1.2, "slope_cm-1_per_GPa": 1.3, "kinetic_energy_and_motion": "Pt 62%, Hf 38%"}, {"frequency_cm-1": 150, "symmetry": "E′", "allowed_in": "Raman and infrared", "gruneisen_parameter": 1.5, "slope_cm-1_per_GPa": 1.8, "kinetic_energy_and_motion": "Hf 58%, Pt 42%"}, {"frequency_cm-1": 156, "symmetry": "A1′", "allowed_in": "Raman", "gruneisen_parameter": 1.8, "slope_cm-1_per_GPa": 2.1, "kinetic_energy_and_motion": "Hf 100%"}, {"frequency_cm-1": 212, "symmetry": "A1″", "allowed_in": "neither Raman nor infrared", "gruneisen_parameter": 1.02, "slope_cm-1_per_GPa": 1.7, "kinetic_energy_and_motion": "Al 100%"}, {"frequency_cm-1": 224, "symmetry": "A2″", "allowed_in": "infrared", "gruneisen_parameter": 1.17, "slope_cm-1_per_GPa": 2.0, "kinetic_energy_and_motion": "Al 88%"}, {"frequency_cm-1": 308, "symmetry": "E′", "allowed_in": "Raman and infrared", "gruneisen_parameter": 1.69, "slope_cm-1_per_GPa": 4.0, "kinetic_energy_and_motion": "Al 97%"}, {"frequency_cm-1": 319, "symmetry": "E′", "allowed_in": "Raman and infrared", "gruneisen_parameter": 1.62, "slope_cm-1_per_GPa": 4.0, "kinetic_energy_and_motion": "Al 93%"}], "bulk_modulus_GPa": 129, "percent_change_of_axes_for_1_percent_of_volume": {"a": 0.31, "c": 0.38}}, "structure": {"cell": {"a": 7.919, "c": 3.34}, "sites": [["Hf", "3f", 0.3988, 0, 0], ["Hf", "3g", 0.7331, 0, 0.5], ["Pt", "1a", 0, 0, 0], ["Al", "2d", "1/3", "2/3", 0.5]], "relaxed_in": "r²SCAN", "starting_structure": "a calculated one from the Materials Project"}, "ground_state": {"method": "r²SCAN", "program": "dft", "energy_above_hull_meV_per_atom": 0, "magnetic_order": "none"}, "notes_on_the_results": {"notes": ["If it's really a metal, free electrons largely hide the infrared lines.", "Its harmonic spectrum, by frozen waves, has a mode of 39i cm⁻¹ at L, so the crystal may distort at 0 K, and all of this is for the undistorted structure."]}, "run_times": {"this_property": ["r²SCAN relaxation in a fixed cell, 5 runs (9 atoms, 735 k-points): from 16 s to 23 s (both of those: 4 steps) on 16 vCPUs (AMD EPYC), summing to 95 s.", "r²SCAN DFPT Γ-point phonons with their ground state, 3 runs (9 atoms, 735 k-points): 22 to 32 min each on 16 vCPUs (AMD EPYC), summing to 83 min.", "Together these used 23 vCPU-hours."]}}